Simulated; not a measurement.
{"formula": "PbYbF5", "space_group": "C2/c", "property": "effective masses", "method": {"name": "r²SCAN without spin–orbit coupling or phonons, as the bare bands' conductivity masses, averaged over each edge's carriers at 300 K", "program": "The DFT code and BoltzTraP2 26.3.1"}, "notes": ["A carrier's mass is the harmonic mean over directions.", "The distance to the next band is the least at one k-point, among the states within 0.1 eV of the edge.", "A density-of-states mass is that of one band with both spins which would hold as many carriers.", "Spin–orbit coupling on its heavy atoms can change the masses markedly.", "The moments are held in their order, which a real crystal may have lost at 300 K. Another order, even of nearly the same energy, can halve or double a heavy mass.", "Values are capped at 50 mₑ. A heavier mass is only rough, and the interpolation's noise can make it far too light.", "Coordinates of k are in the reciprocal axes of the conventional cell.", "The remaining notes are on the crystal's structure and ground state.", "r²SCAN binds trivalent Yb too weakly, by about 0.6 eV for each Yb atom beyond its usual error, and divalent YbCl₂ by 0.4, in our tests against measurement. It also puts Yb's filled 4f levels too high, which narrows the gap of a compound of divalent Yb or closes it.", "Beside the open 4f shell of trivalent Ce, Eu or Yb, the gap in r²SCAN usually opens at the 4f levels, and was 4 to 8 times too narrow in our tests on five oxides.", "With spin–orbit coupling a gap in r²SCAN is usually too narrow, so it needn't be nearer the real one than the gap without.", "r²SCAN can choose the wrong magnetic order, or give one to a crystal that really has none."], "caution": "Some of these results are doubtful; see the notes after them.", "values": {"electron_mass_mₑ": "over 50", "electron_masses_by_direction_mₑ": {"at 6° from [101]": "over 50", "at 11° from [10−1]": "over 50", "along b": "over 50"}, "electron_density_of_states_mass_mₑ": 32, "effective_density_of_conduction_states_at_300_K_per_cm3": 4.6e+21, "conduction_bottom_at": "near k = (0.36, 0, 0.15)", "distance_to_the_next_conduction_band_of_its_spin_eV": 0.0, "distance_to_the_conduction_bottom_of_the_other_spin_eV": 3.88, "hole_mass_mₑ": "over 50", "hole_masses_by_direction_mₑ": {"at 4° from [101]": 45, "at 12° from [10−1]": 48, "along b": "over 50"}, "hole_density_of_states_mass_mₑ": 23, "effective_density_of_valence_states_at_300_K_per_cm3": 2.8e+21, "valence_top_at": "near k = (0.35, 1, −0.49)", "distance_to_the_next_valence_band_of_its_spin_eV": 0.0, "distance_to_the_valence_top_of_the_other_spin_eV": 0.53}, "structure": {"cell": {"a": 4.28, "b": 15.708, "c": 5.717, "beta": 93.13}, "sites": [["Pb", "4e", 0, 0.1755, 0.25], ["Yb", "4e", 0, 0.4256, 0.25], ["F", "4e", 0, 0.8811, 0.25], ["F", "8f", 0.0109, 0.3122, 0.0077], ["F", "8f", 0.2286, 0.4631, 0.598]], "relaxed_in": "r²SCAN", "starting_structure": "a guess, made by putting other elements into another crystal's structure, and relaxing or resizing it with learned potentials"}, "ground_state": {"method": "r²SCAN", "program": "dft", "energy_above_hull_meV_per_atom": 0, "magnetic_order": "ferromagnetic", "kind_of_order_is_decided_in_this_method": false}, "notes_on_the_results": {"notes": ["Electrons, whose edge lies at a point near k = (0.36, 0, 0.15): 120 mₑ at 6° from [101], 260 at 11° from [10−1] and 590 along b, with a harmonic mean of 220. Their density-of-states mass, that of one band with both spins which would hold as many carriers as all their valleys do, is 32.4 mₑ. At the edge's own wavevector, the next band of its spin lies 0.06 eV higher. Among the states within 0.1 eV of the edge, that vertical distance falls to zero. The other spin's edge lies about 3.88 eV higher.", "Holes, whose edge lies at a point near k = (0.35, 1, −0.49): 45.2 mₑ at 4° from [101], 48.5 at 12° from [10−1] and 420 along b, with a harmonic mean of 66. Their density-of-states mass, that of one band with both spins which would hold as many carriers as all their valleys do, is 22.9 mₑ. At the edge's own wavevector, the next band of its spin lies 0.04 eV lower. Among the states within 0.1 eV of the edge, that vertical distance falls to zero. The other spin's edge lies about 0.53 eV lower.", "HSE06 puts the conduction bottom at zone-boundary point k = (0, 0, 0.5), so the electrons' masses may differ from these.", "HSE06 puts the valence top near k = (0.33, 1, 0.33), so the holes' masses may differ from these.", "The gap of these bands, 1.18 eV, is well under HSE06's, 5.29, so their edges may be other states than the real ones, or have other shapes.", "A check of the slopes at some points suggests that the interpolation makes the holes about 8% too heavy.", "The remaining notes are on the crystal's structure and ground state.", "The magnetic order is undecided, since the lowest states are too close to rank with confidence."], "on_the_method": {"known_error": "We have no test on magnets or on bands as narrow as its electrons' and holes', whose masses depend strongly on the functional, and whose real carriers often hop as small polarons."}}, "run_times": {"this_property": ["r²SCAN single point with band energies, 5 runs (14 atoms, 216 k-points, spin-polarised): from 21 s (bands at 94 k-points) to 54 s (bands at 320 k-points) on 16 vCPUs, summing to 2.5 min.", "BoltzTraP2, band interpolation and Boltzmann transport (14 atoms, 8 bands, 110 irreducible k-points): 6 s on 4 vCPUs (AMD EPYC).", "Together these used 40 vCPU-minutes."]}}